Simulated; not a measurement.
{"formula": "CaMgMnF6", "space_group": "P-31c", "property": "magnetic ground state among collinear orders", "method": {"name": "r²SCAN+U (U = 1.7 eV on Mn)", "program": "dft", "known_error": "On oxides and halides with a U in our tests, it told rightly whether a magnet has a net moment or is an antiferromagnet in 158 of 184, missed measured ordered moments by 0.3 μB on average, and gave an order to 10 of 11 that really have none. Its competing phases and elements may have used one too. Put on one zero, their energies agreed within 0.13 meV per atom in nine of ten, but about one magnetic run in fifty ended in another state."}, "notes": ["The moments are spins alone, and a site's is that within a sphere whose radius is about 0.4 of its atom's shortest bond.", "In our tests on five chlorides and bromides, the gap in r²SCAN with a U was up to 1.5 eV too narrow. We have tested no fluoride, whose gap may be several eV too narrow."], "caution": "Some of these results are doubtful; see the notes after them.", "values": {"magnetic_order": "antiferromagnetic", "kind_of_order_is_decided_in_this_method": false, "net_moment_μB_per_formula_unit": 0.0, "site_moments_μB": {"Mn": [4.32, -4.32]}, "list_of_orders": [{"order": "the ground state's order (spins opposed in all of the Mn–Mn pairs at 4.44 Å and none at 5.47 Å)", "energy_meV_per_magnetic_atom": -0.3}, {"order": "spins opposed in half of the Mn–Mn pairs at 4.44 Å and none at 5.47 Å", "energy_meV_per_magnetic_atom": -0.1}, {"order": "spins opposed in all of the Mn–Mn pairs at 4.44 Å and 2/3 at 5.47 Å", "energy_meV_per_magnetic_atom": -0.1}, {"order": "spins opposed in half of the Mn–Mn pairs at 4.44 Å and 2/3 at 5.47 Å", "energy_meV_per_magnetic_atom": -0.1}, {"order": "parallel spins", "energy_meV_per_magnetic_atom": 0}]}, "structure": {"cell": {"a": 5.465, "c": 8.875}, "sites": [["Ca", "2c", "1/3", "2/3", 0.25], ["Mg", "2d", "2/3", "1/3", 0.25], ["Mn", "2b", 0, 0, 0], ["F", "12i", 0.0364, 0.3509, 0.6285]], "relaxed_in": "r²SCAN+U (U = 1.7 eV on Mn)", "starting_structure": "a calculated one from the Alexandria database"}, "ground_state": {"method": "r²SCAN+U", "program": "dft", "energy_above_hull_meV_per_atom": 75}, "notes_on_the_results": {"notes": ["By their coarse meshes of k-points, the list's energies can be several meV off.", "The lowest orders that were compared lie within 1 meV per magnetic atom of each other, so in this method the crystal would order only below about 10 K, if at all, unless other pairs of spins couple more strongly.", "The magnetic order is undecided, since the lowest states are too close to rank with confidence. One of them has a net moment of 5.0 μB per formula unit, and the values are for another. Spins are opposed in all of the Mn–Mn pairs at 4.44 Å and in none at 5.47 Å. The spins form alternating (001) layers, 4.4 Å apart.", "This is the lowest state found from seven collinear starts. The list's distances and energies, per Mn, are from rougher runs with fewer k-points, on the structure relaxed from parallel spins. With the full k-points, and relaxed only where that promised a gain, this state lies 0.3 meV per Mn below parallel spins. Relaxing this order promised next to no gain, so its structure is the one to which the parallel start relaxed. The gap depends on the order: in r²SCAN+U and on the same k-points, another state, with a net moment of 5.0 μB per formula unit, has a gap that is 0.34 eV narrower. The list leaves out further states, from −0.1 up."]}}